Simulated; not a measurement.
{"formula": "Nb3SeBr6Cl", "space_group": "P3m1", "property": "band gap", "method": {"name": "HSE06, without phonons or spin–orbit coupling, but for the values that name the coupling", "program": "dft", "known_error": "We have no test on such crystals, and in our tests on other compounds of early transition metals HSE06 was usually wider than the measured gap, mostly an edge of absorption, by 0.4 to 1.0 eV."}, "values": {"band_gap_eV": 1.56, "gap_type": "direct", "valence_top_at": "M", "conduction_bottom_at": "M", "least_direct_gap_eV": 1.56, "band_gap_with_spin_orbit_eV": 1.56}, "structure": {"cell": {"a": 7.079, "c": 6.443}, "sites": [["Nb", "3d", 0.1369, 0.8631, 0], ["Se", "1a", 0, 0, 0.29], ["Br", "3d", 0.5018, 0.4982, 0.2259], ["Br", "3d", 0.83, 0.17, 0.7372], ["Cl", "1b", "1/3", "2/3", 0.8051]], "relaxed_in": "r²SCAN+rVV10", "starting_structure": "a calculated one, made by putting other elements into a structure from the Materials Project or the Crystallography Open Database and relaxing it with the learned potential PET-OMat"}, "ground_state": {"method": "r²SCAN+rVV10", "program": "dft", "energy_above_hull_meV_per_atom": 9, "band_gap_eV": 0.91, "magnetic_order": "none"}, "notes_on_the_results": {"notes": ["Spin–orbit coupling doesn't change the gap in r²SCAN on this structure, and so is taken not to change HSE06's."]}, "run_times": {"this_property": ["HSE06 single point with band energies (11 atoms, 80 k-points, bands at 5 k-points): 43 s on 16 vCPUs (AMD EPYC).", "r²SCAN single point, 2 runs (11 atoms): 8 s (48 k-points) and 11 s (162 k-points) on 4 vCPUs.", "r²SCAN single point with band energies (11 atoms, 5×5×5 k-mesh, bands at 75 k-points): 10 s on 16 vCPUs (AMD EPYC).", "r²SCAN single point with band energies (11 atoms, 5×5×5 k-mesh, bands at 29 k-points): 16 s on 4 vCPUs (AMD EPYC).", "r²SCAN+SOC single point with band energies (11 atoms, 80 k-points, with a search for the band edges over many further k-points): 26 s on 16 vCPUs (AMD EPYC).", "Together these used 23 vCPU-minutes.", "Of these, the runs added for a study of the band edges with spin–orbit coupling (methods run: r²SCAN, r²SCAN+SOC) used 12 vCPU-minutes.", "A calculation may also rest on runs that weren't added for it."]}}